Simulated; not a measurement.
{"formula": "TeO2", "space_group": "Pbca", "property": "effective masses", "method": {"name": "r²SCAN+rVV10 without spin–orbit coupling or phonons, as the bare bands' conductivity masses, averaged over each edge's carriers at 300 K", "program": "The DFT code and BoltzTraP2 26.3.1", "known_error": "In our tests against HSE06 with spin–orbit coupling, r²SCAN's mean masses were 8% off for the electrons of 12 semiconductors and 13% off for the holes of nine, which were mostly too light."}, "notes": ["The layers lie in the ab plane.", "A carrier's mass is the harmonic mean over directions.", "The distance to the next band is the least at one k-point, among the states within 0.1 eV of the edge.", "Spin–orbit coupling on its heavy atoms can change the masses markedly.", "The remaining notes are on the crystal's structure and ground state.", "A real form can lie above another if it is made at high pressure or temperature. DFT can also misrank two forms, as r²SCAN puts rutile above anatase, and hcp Co above bcc.", "The gap in r²SCAN+rVV10 is typically 20 to 30% too narrow, by our tests."], "values": {"electron_mass_mₑ": 0.51, "electron_masses_by_direction_mₑ": {"along b": 0.3, "along c": 0.62, "along a": 1.0}, "electron_mass_within_layers_mₑ": 0.47, "electron_density_of_states_mass_mₑ": 0.58, "effective_density_of_conduction_states_at_300_K_per_cm3": 1.1e+19, "conduction_bottom_at": "Γ", "distance_to_the_next_conduction_band_eV": 0.47, "hole_mass_mₑ": 1.1, "hole_masses_by_direction_mₑ": {"along b": 0.79, "along a": 0.91, "along c": 2.6}, "hole_mass_within_layers_mₑ": 0.85, "hole_density_of_states_mass_mₑ": 1.2, "effective_density_of_valence_states_at_300_K_per_cm3": 3.3e+19, "valence_top_at": "Γ", "distance_to_the_next_valence_band_eV": 0.0}, "structure": {"cell": {"a": 5.358, "b": 5.611, "c": 12.159}, "sites": [["Te", "8c", 0.0205, 0.123, 0.1177], ["O", "8c", 0.139, 0.1697, 0.9715], ["O", "8c", 0.2137, 0.0808, 0.6666]], "relaxed_in": "r²SCAN+rVV10", "starting_structure": "a measured one from the Crystallography Open Database"}, "ground_state": {"method": "r²SCAN+rVV10", "program": "dft", "energy_above_hull_meV_per_atom": 7, "magnetic_order": "none"}, "notes_on_the_results": {"notes": ["The remaining notes are on the crystal's structure and ground state.", "The crystal lies 7 meV per atom above another structure of this formula, a measured one (COD 1530871) in space group P4_32_12, whose strongest bonds, judged by their lengths, form a three-dimensional network."]}, "run_times": {"this_property": ["r²SCAN+rVV10 single point with band energies, 6 runs (24 atoms, 24 k-points): from 11 s (bands at 28 k-points) to 51 s (bands at 320 k-points) on 16 vCPUs, summing to 3.0 min.", "BoltzTraP2, band interpolation and Boltzmann transport (24 atoms, 6 bands, 432 irreducible k-points): 16 s on 4 vCPUs (AMD EPYC).", "Together these used 50 vCPU-minutes."]}}